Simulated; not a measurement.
{"formula": "C3H8S2", "space_group": "P2_1/c", "property": "refractive index and optical absorption", "method": {"name": "r²SCAN+rVV10 by independent particles, moved to HSE06's gap, without excitons, local fields, phonons or spin–orbit coupling", "program": "dft", "known_error": "In our tests on three crystals of molecules or rare-gas atoms the refractive index was 6 to 9% too high, partly because their relaxed cells are denser than the measured ones."}, "notes": ["The onsets rest on HSE06's gap, which is too narrow in such crystals, and leave out excitons, which lower a real edge and so take back much of that error, or reverse it. In our two tests, that gap lay 0.3 and 0.4 eV above the measured edge of absorption.", "Coordinates of k are in the reciprocal axes of the conventional cell.", "The remaining notes are on the crystal's structure and ground state.", "In a crystal of molecules, the gap in r²SCAN+rVV10 was typically 35 to 45% narrower than by G₀W₀ in our tests."], "values": {"refractive_index_at_long_wavelengths": 1.74, "electronic_permittivity": 3.02, "refractive_index_at_589_nm": 1.76, "refractive_index_at_589_nm_by_polarisation": {"nearly perpendicular to the ab plane": 1.73, "along b": 1.75, "at 5° from a": 1.82}, "birefringence_at_long_wavelengths": 0.082, "birefringence_at_589_nm": 0.091, "abbe_number": 40, "onset_of_direct_absorption_at_1_per_μm_eV": 5.28, "onset_above_band_gap_eV": 0.1, "onset_of_direct_absorption_at_10_per_μm_eV": 5.63, "direct_absorption_at_589_nm_per_μm": 0, "efficiency_of_an_ideal_solar_cell_0.5_μm_thick_by_direct_absorption_percent": 0.0}, "structure": {"cell": {"a": 6.812, "b": 10.389, "c": 7.793, "beta": 108.54}, "sites": [["C", "4e", 0.0824, 0.2153, 0.2195], ["C", "4e", 0.2264, 0.6084, 0.9334], ["C", "4e", 0.4098, 0.5631, 0.6689], ["H", "4e", 0.0355, 0.6648, 0.2386], ["H", "4e", 0.0816, 0.1807, 0.087], ["H", "4e", 0.2333, 0.1976, 0.3197], ["H", "4e", 0.2395, 0.6617, 0.0576], ["H", "4e", 0.2616, 0.5074, 0.9689], ["H", "4e", 0.2502, 0.5539, 0.5799], ["H", "4e", 0.4706, 0.0308, 0.2235], ["H", "4e", 0.4953, 0.1018, 0.9082], ["S", "4e", 0.0374, 0.1137, 0.7159], ["S", "4e", 0.4221, 0.676, 0.8475]], "relaxed_in": "r²SCAN+rVV10", "starting_structure": "a calculated one from the Materials Project"}, "ground_state": {"method": "r²SCAN+rVV10", "program": "dft", "energy_above_hull_meV_per_atom": 65, "magnetic_order": "none"}, "notes_on_the_results": {"notes": ["Every transition is moved up by 0.97 eV, which makes the least direct gap 5.24 eV, as in HSE06. The band gap in HSE06 is 5.19 eV, and without phonons nothing is absorbed between the two.", "The transition across r²SCAN+rVV10's least direct gap, at a point near k = (0.07, 0, 0.29), is weak: its Kane energy 2|p|²/m is 0.05 eV, as a mean over polarisations. That is summed over the 2 transitions within about 0.03 eV of the lowest. The first transition at that point whose mean Kane energy is 1 eV or more lies 1.92 eV higher.", "Some polarisation reaches 1 per μm at 5.26 eV, and at 5.38 eV all of them do, a spread of 0.13 eV. The first polarisation lies at 8° from a and the last along b, 90° apart.", "Up to 12 eV, the mean ε₂, smoothed by 0.1 eV, has peaks of 0.78 at 5.8 eV, 4.7 at 8.2 eV and 3.9 at 8.9 eV."]}, "run_times": {"this_property": ["HSE06 single point with band energies (52 atoms, 12 k-points, bands at 7 k-points): 23 s on 16 vCPUs (AMD EPYC).", "r²SCAN+rVV10 single point with independent-particle optics (52 atoms, 40 k-points, 191 bands, k·p interpolation between the k-points): 29 s on 16 vCPUs (AMD EPYC).", "r²SCAN+rVV10 single point with independent-particle optics (52 atoms, 40 k-points, 1 k-point for the optics, 79 empty bands): 17 s on 16 vCPUs (AMD EPYC).", "Together these used 18 vCPU-minutes."]}}